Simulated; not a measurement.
{"formula": "Sr2PdAu3Sn4", "space_group": "P-4m2", "property": "optical response and colour of a metal", "method": {"name": "r²SCAN", "program": "dft", "known_error": "In our tests on 21 metals, its reflectance near 633 nm missed the measured one by 4 percentage points in the median, but by 19 to 28 in copper, TiN and AuAl₂, and in an earlier test by 38 in VN."}, "notes": ["The spectrum is that of independent particles, without local fields or spin–orbit coupling. The free electrons' damping isn't calculated, but taken as 0.1 eV. The transitions between bands are smeared by 0.1 eV, and their lifetimes, which would smooth peaks and dips, are left out.", "A reflectance is a flat surface's at normal incidence, and the colour is that of its mirror reflection in daylight. They and ε are means over polarisations. The film is free-standing and has that mean ε, and the sunlight is AM1.5G. The sphere is far smaller than the wavelength, and a value for a range is a mean over photon energy. The dip is the lowest clear local minimum from 390 to 750 nm, and its place is only rough.", "r²SCAN puts the filled d bands of Au too high, so any transitions from them begin too low, in a true metal by some tenths of an eV.", "The lowest plasmon is taken as the first energy at which ε₁ rises through zero with an ε₂ under 2, or under 5 if that zero is sharp. The strongest peak of energy loss can lie far higher. Over 8 eV ε₁ often grazes zero, so the plasmon can be many eV wide, and another zero could have counted. Its energy hasn't been tested against measurement."], "structure": {"cell": {"a": 4.694, "c": 11.203}, "sites": [["Sr", "2g", 0, 0.5, 0.2396], ["Pd", "1a", 0, 0, 0], ["Au", "1b", 0.5, 0.5, 0], ["Au", "2g", 0, 0.5, 0.6389], ["Sn", "1c", 0.5, 0.5, 0.5], ["Sn", "1d", 0, 0, 0.5], ["Sn", "2g", 0, 0.5, 0.879]], "relaxed_in": "r²SCAN", "starting_structure": "a calculated one from the Alexandria database"}, "values": {"unscreened_plasma_energy_of_free_electrons_eV": 5.08, "least_unscreened_plasma_energy_over_polarisations_eV": 3.95, "polarisation_of_plasmon_and_onset": "across c", "lowest_plasmon_eV": 11.88, "interband_onset_eV": null, "reflectance_percent": {"450 nm": 44, "550 nm": 48, "633 nm": 58, "650 nm": 60}, "permittivity_at_633_nm": {"ε1": -5.8, "ε2": 10}, "dip_in_reflectance": {"wavelength_nm": 460, "reflectance_percent": 44}, "interband_ε2": {"0.5 eV": 56, "0.75 eV": 35, "1 eV": 25, "1.25 eV": 25, "1.5 eV": 15, "2 eV": 9.7, "3 eV": 11, "5 eV": 5.7}, "plasmonic_quality_−ε1/ε2_at_633_nm": 0.57, "colour_CIELAB": {"L*": 76, "a*": 5, "b*": 5, "C*": 7}, "sunlight_absorbed_by_an_opaque_piece_percent": 37, "daylight_through_a_10_nm_film_percent": 39, "width_of_hyperbolic_range_eV": 0.0, "absorption_of_a_small_sphere_in_water_um2_per_um3": {"400 to 700 nm": 23, "700 to 1350 nm": 5.8}, "mean_interband_ε2_from_800_to_2500_nm": 28}, "ground_state": {"method": "r²SCAN", "program": "dft", "energy_above_hull_meV_per_atom": 15, "magnetic_order": "none"}, "notes_on_the_results": {"notes": ["The free electrons' plasma energy is 5.08 eV (5.6 across c and 3.9 along c). The plasmon is given for light polarised across c, where the crystal conducts best. With the transitions between bands, the lowest plasmon lies at 11.88 eV, where that polarisation's ε₁ rises through zero and ε₂, with the free electrons' part, is 0.95.", "For light polarised across c, the ε₂ of the transitions between bands is already over 1 at 0.3 eV, the lowest energy that is looked at, so no onset is given. A clear window, in which it stays under 1 just above the plasmon, is looked for only where the plasmon lies under 5 eV.", "At 633 nm, depending on the polarisation, it reflects 57% across c and 59% along c, a contrast of 3 points by the unrounded values.", "The absorption of a small sphere of it in water has no strong, clear peak between 0.5 and 5 eV, but rises to 84 μm² per μm³ by 5 eV. The sphere's plasmon needs ε₁ near −3.5 and a small ε₂.", "From 2.41 eV to 3.28 eV, ε₁ is negative for one polarisation and positive for another, and that is the widest of several such stretches. But to count as hyperbolic it has to be larger in size than ε₂ in both, and no such range is 0.05 eV wide. Within that stretch it comes nearest at 2.54 eV, where ε is −3.7 + 11i across c and 2.4 + 6.8i along c."]}, "run_times": {"this_property": ["r²SCAN single point with independent-particle optics (10 atoms, 256 k-points, 128-point k-mesh for the optics, 162 bands, k·p interpolation between the k-points): 2.2 min on 4 vCPUs (AMD EPYC)."]}}